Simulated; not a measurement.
{"formula": "Zr3RhPdAuZn3", "space_group": "P-6", "property": "Mössbauer parameters", "of": {"nucleus": "197Au"}, "method": {"name": "r²SCAN", "program": "dft", "known_error": "Those of linear gold(I) were 11 to 38% too small, and those of square-planar gold(III) up to 1.9 mm/s off, most of all where the measured one is near zero."}, "notes": ["Spin–orbit coupling is left out, which can move the gradients at and beside Au. In our tests it moved some heavy elements' by next to nothing, and Bi's in Bi₂Se₃ by over half.", "The line was fitted to shifts from −1.47 to +2.45 mm/s, so one outside that range may be further off."], "structure": {"cell": {"a": 7.277, "c": 3.411}, "sites": [["Zr", "3j", 0.063, 0.3218, 0], ["Rh", "1b", 0, 0, 0.5], ["Pd", "1d", "1/3", "2/3", 0.5], ["Au", "1e", "2/3", "1/3", 0], ["Zn", "3k", 0.3932, 0.3363, 0.5]], "relaxed_in": "r²SCAN", "starting_structure": "a calculated one from the Open Quantum Materials Database"}, "values": {"sites": {"Au": {"isomer_shift_mm_per_s": null, "quadrupole_splitting_mm_per_s": 1.98, "Vzz_1e21_V_per_m2": 18.7, "asymmetry": 0, "Vzz_axis": "along c"}}}, "ground_state": {"method": "r²SCAN", "program": "dft", "energy_above_hull_meV_per_atom": 8, "magnetic_order": "none"}, "notes_on_the_results": {"notes": ["The parameters are for atoms at rest. Velocities are for the γ ray of 77.3 keV. The splitting has the sign of eQVzz, for the ground level's tabulated quadrupole moment Q of +547 mb (Stone, IAEA, INDC(NDS)-0833, 2021).", "At Au the isomer shift comes out as +5.09 mm/s.", "By Löwdin's projections in the DFT code, Au's d orbitals hold 9.65 electrons, and dxy + dx²−y² − (dxz + dyz)/2 − dz² is −0.06, with z along the axis of Vzz. These counts move charge from anions to cations, so they compare only between sites with like neighbours, and to about 0.03 electron. A positive imbalance makes Vzz more positive, but uneven p orbitals, which aren't counted, often outweigh it.", "The isomer shift is against a source in Pt, from the density at the nucleus by a straight line that is fitted to the measured shifts of 12 sites. It misses those by nearly a fifth of their range, so the shift isn't given as a value."]}, "run_times": {"this_property": ["r²SCAN single point with electric field gradients (9 atoms, 2,904 k-points): 2.7 min on 4 vCPUs (Intel Xeon).", "r²SCAN single point with electric field gradients on a coarser k-mesh as a check (9 atoms, 1,425 k-points): 44 s on 4 vCPUs (Intel Xeon).", "r²SCAN single point (9 atoms, 686 k-points): 51 s on 4 vCPUs (AMD EPYC).", "Together these used 17 vCPU-minutes."]}}